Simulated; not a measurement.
{"formula": "Fe2CoPt4Cu", "space_group": "P4mm", "property": "magnetic moments under pressure", "method": {"name": "r²SCAN, from cells of slightly less and more volume with the shape and atoms relaxed, at 0 K", "program": "dft", "known_error": "In our tests of r²SCAN on three strongly magnetic metals, the net moment's fall with pressure was within 12% of the measured one in two of them, but three times too small in YFe₂, and in 29 crystals whose d ln m/d ln V was 1 or more, another meta-GGA found no magnetic order in half, and typically differed by a factor of two in the rest."}, "notes": ["The values leave out spin–orbit coupling.", "The remaining notes are on the crystal's structure and ground state.", "r²SCAN puts the magnetic metals Cr, Fe and Co too low in energy beside many of their compounds, so one that has been made can seem unstable, most of all where that element is among its competing phases.", "r²SCAN can give a metal moments that are too large, or that the real one lacks, and can choose the wrong order."], "values": {"log_moment_slope_with_log_volume": 0.36, "hydrostatic_bulk_modulus_GPa": 219}, "structure": {"cell": {"a": 2.728, "c": 14.667}, "sites": [["Fe", "1a", 0, 0, 0], ["Fe", "1a", 0, 0, 0.2543], ["Co", "1a", 0, 0, 0.5065], ["Pt", "1b", 0.5, 0.5, 0.1275], ["Pt", "1b", 0.5, 0.5, 0.3813], ["Pt", "1b", 0.5, 0.5, 0.6272], ["Pt", "1b", 0.5, 0.5, 0.8763], ["Cu", "1a", 0, 0, 0.7513]], "relaxed_in": "r²SCAN", "starting_structure": "a calculated one, made by putting other elements into a structure from the Materials Project or the Crystallography Open Database and relaxing it with the learned potential PET-OMat"}, "ground_state": {"method": "r²SCAN", "program": "dft", "energy_above_hull_meV_per_atom": 53, "magnetic_order": "ferromagnetic"}, "notes_on_the_results": {"notes": ["With 2% less and more volume (steps of 0.02 in ln V), and the shape and atoms relaxed, in the same magnetic order, the pressure changes by +4.61 and −4.16 GPa, which is a bulk modulus of 219 GPa. Each 1% of volume changes a by 0.31% and c by 0.37%.", "The integral of the spin density's size, which is 1.35 μB per atom, changes by −0.73% when squeezed and by +0.70% when stretched, so d ln m/d ln V is 0.36. The net moment changes by −0.062 and +0.060 μB per formula unit."]}, "run_times": {"this_property": ["r²SCAN relaxation in a fixed cell, 7 runs (8 atoms, 784 k-points, spin-polarised): from 24 s (1 step) to 41 s (3 steps) on 16 vCPUs (AMD EPYC), summing to 3.9 min."]}}